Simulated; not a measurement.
{"formula": "La3Au3Sb4", "space_group": "I-43d", "property": "Seebeck coefficient against doping and temperature", "of": {"carriers": "electrons"}, "method": {"name": "Boltzmann equation at a constant relaxation time, on HSE06's bands with spin–orbit coupling, as our own script fitted them to its levels and r²SCAN's", "program": "The DFT code and BoltzTraP2 26.3.1", "known_error": "In our tests on 16 doped crystals with gaps under 1 eV in r²SCAN, it missed 66 measured coefficients by 20 μV/K in the median, and nine in ten by under 70."}, "notes": ["BoltzTraP2 interpolated the bands from 71 k-points that symmetry leaves distinct, and misses further points near the edges by about 2 meV.", "Each mass is that of one parabolic band with as many electrons and the same conductivity or Seebeck coefficient. Those are of the electrons alone, and count the undoped crystal's own among them.", "While one sign of carrier conducts, the coefficient depends on how the relaxation time changes with energy, and not on its length. The second set of values has scattering in proportion to the density of states, which in doped crystals missed measurements by more, nearly always falling short, and sometimes had the wrong sign.", "Doping only moves the Fermi level in the static crystal's bands, which is crude at 10²¹ per cm³. Phonon drag and polarons are left out, and whether the crystal can be so doped or so heated isn't calculated.", "The remaining notes are on the crystal's structure and ground state.", "Without spin–orbit coupling, a narrow gap in r²SCAN+rVV10 of a compound of Sb, Te, Hg or Tl can be too wide as well as too narrow.", "With spin–orbit coupling a gap in r²SCAN+rVV10 is usually too narrow, so it needn't be nearer the real one than the gap without."], "caution": "Some of these results are doubtful; see the notes after them.", "values": {"net_doping_per_cm3": [1e+18, 1e+19, 1e+20, 1e+21], "seebeck_coefficient_microvolt_per_K": {"300 K": [-393, -205, -78, -35], "600 K": [-508, -316, -162, -64], "900 K": [-399, -393, -223, -85]}, "seebeck_coefficient_with_scattering_by_density_of_states_microvolt_per_K": {"300 K": [-338, -154, -19, -6], "600 K": [-426, -232, -63, -11], "900 K": [-417, -290, -112, -15]}, "conductivity_over_relaxation_time_1e18_per_ohm_m_s": {"300 K": [0.093, 0.92, 8.0, 56], "600 K": [0.084, 0.82, 7.5, 52], "900 K": [0.15, 0.72, 6.6, 47]}, "undoped_seebeck_coefficient_microvolt_per_K": {"600 K": -378, "900 K": -298}, "undoped_seebeck_coefficient_with_scattering_by_density_of_states_microvolt_per_K": {"600 K": -634, "900 K": -428}, "undoped_conductivity_over_relaxation_time_1e18_per_ohm_m_s": {"600 K": 0.0052, "900 K": 0.11}, "undoped_carriers_of_each_sign_per_cm3": {"600 K": 4.8e+16, "900 K": 1.2e+18}, "fermi_level_above_the_conduction_band_bottom_eV": {"300 K": [-0.05, 0.02, 0.15, 0.39], "600 K": [-0.17, -0.04, 0.12, 0.37], "900 K": [-0.27, -0.14, 0.07, 0.35]}, "conductivity_mass_in_electron_masses": {"300 K": [0.3, 0.31, 0.35, 0.5], "600 K": [0.34, 0.34, 0.38, 0.54], "900 K": [0.39, 0.4, 0.43, 0.6]}, "seebeck_mass_in_electron_masses": {"300 K": [0.46, 0.46, 0.59, 1.2], "600 K": [0.57, 0.58, 0.74, 1.1], "900 K": [0.73, 0.74, 0.84, 0.99]}, "highest_power_factor_over_relaxation_time_1e10_W_per_m_K2_s": {"300 K": 10, "600 K": 29, "900 K": 44}, "doping_at_that_power_factor_per_cm3": {"300 K": 4e+20, "600 K": 4e+20, "900 K": 4e+20}, "seebeck_coefficient_at_that_power_factor_microvolt_per_K": {"300 K": -60, "600 K": -103, "900 K": -137}, "with_a_coefficient_of_at_least_100_microvolt_per_K": {"highest_power_factor_over_relaxation_time_1e10_W_per_m_K2_s": {"300 K": 4.4}, "doping_at_that_power_factor_per_cm3": {"300 K": 4e+19}, "seebeck_coefficient_at_that_power_factor_microvolt_per_K": {"300 K": -115}}, "gap_of_these_bands_eV": 0.77}, "structure": {"cell": {"a": 10.158}, "sites": [["La", "12a", 0.375, 0, 0.25], ["Au", "12b", 0.875, 0, 0.25], ["Sb", "16c", 0.0846, 0.0846, 0.0846]], "relaxed_in": "r²SCAN+rVV10", "starting_structure": "a calculated one from the Materials Project"}, "ground_state": {"method": "r²SCAN+rVV10", "program": "dft", "energy_above_hull_meV_per_atom": 0, "magnetic_order": "none"}, "notes_on_the_results": {"notes": ["The bands are r²SCAN's, corrected by a fit to HSE06's own levels at 33 k-points. Near the edges the fit misses a point that is left out of it by about 6 meV, on average.", "The bands have a gap of 0.77 eV, against a gap of 0.65 eV in r²SCAN with spin–orbit coupling. HSE06 was made self-consistent on a thin k-mesh, which can widen a narrow gap by about 0.05 eV. HSE06 places f bands only roughly, so these results would be unreliable if the narrow f bands of La lay near a band edge, which this calculation doesn't tell.", "Within 0.3 eV of their bottom, the conduction bands have minima at Γ (one valley, shared by 2 bands) and at a point near k = (0.57, 0, 0) (6 valleys, 0.19 eV higher). Here k is in the reciprocal axes of the conventional cell. Valleys with a barrier of under 15 meV between them count as one.", "The undoped crystal's own electrons and holes change the coefficient by 10 μV/K or more up to 10¹⁸ per cm³ at 900 K, and the second set's often at heavier doping and lower temperature too. Those values hang on the gap, and on giving electrons and holes the same relaxation time.", "The undoped values hang on the gap, and the coefficient above all on the assumption that electrons and holes have the same relaxation time. At 600 K they hold only for a perfect crystal, since a real one's defects can outnumber so few carriers. At 300 K the gap is too wide for the sums to give them.", "The highest power factor is sought among the dopings of 10¹⁷ to 10²¹ per cm³ that give the coefficient the carriers' own sign, and leave the Fermi level within 0.5 eV of the gap. At 300 K its coefficient is under 100 μV/K in size, so the carriers' own conduction of heat would leave a poor thermoelectric.", "The remaining notes are on the crystal's structure and ground state.", "The ground state's band edges weren't searched for again with spin–orbit coupling, so its gap with that may be too wide."]}, "run_times": {"this_property": ["r²SCAN single point, 2 runs (20 atoms): 19 s (3×3×3 k-mesh) and 36 s (5×5×5 k-mesh) on 4 vCPUs (AMD EPYC).", "r²SCAN single point with band energies (20 atoms, 4×4×4 k-mesh, bands at 20 k-points): 24 s on 16 vCPUs (AMD EPYC).", "r²SCAN single point with band energies (20 atoms, 4×4×4 k-mesh, bands at 9 k-points): 46 s on 4 vCPUs (AMD EPYC).", "r²SCAN+SOC single point with band energies, 5 runs (20 atoms, 32 k-points): from 51 s (bands at 3 k-points) to 3.5 min (bands at 42 k-points) on 16 vCPUs (Intel Xeon), summing to 11 min.", "Gaussian-process model of a hybrid's correction to the bands, 3 runs: 1 to 2 s each on 4 vCPUs (AMD EPYC), summing to 4 s.", "HSE06+SOC single point with band energies, 5 runs (20 atoms, 2×2×2 k-mesh, bands at 6 k-points, light settings): 4.3 to 8.3 min each on 32 vCPUs (Intel Xeon), summing to 32 min.", "BoltzTraP2, band interpolation and Boltzmann transport (20 atoms, 32 bands, 71 irreducible k-points): 4 s on 4 vCPUs (AMD EPYC).", "BoltzTraP2, band interpolation and search for valleys (20 atoms, 32 bands, 71 irreducible k-points): 2 s on 4 vCPUs (AMD EPYC).", "Together these used 20 vCPU-hours."]}}